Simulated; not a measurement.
{"material": "Pm-3m ZrIr₃(111) on I4₁/amd Sn(100)", "family": "joints between two conductors", "design": {"substrate": "Sn", "film": "ZrIr3", "fit": 1}, "method": "One abrupt interface between two stoichiometric slabs in vacuum, at 0 K, with the film strained to the substrate. Indices are on the axes of each space group's standard setting. Each crystal was relaxed beforehand in r²SCAN+rVV10 in VASP. The learned potential PET-MAD ranked its faces and endings, and with D3 chose the arrangement, and but for magnetic metals and some other magnets set the film's thinning and inner displacements and each slab's far face, which DFT holds as they are. r²SCAN+rVV10 in our DFT code (PAW, 480 eV, dipole correction) relaxed up to 6 Å on each side of the interface, and the same atoms of each slab alone, for up to three pairs of endings. The values are those of the pair with the highest work of separation less the cost of its two cuts, which is the potential's less what the bare slabs gain in DFT.", "check_against_measurements": {"summary": "The works were compared with published values for 30 pairs. The 6 pairs of solid elements, whose values rest on estimated surface energies, were 0.27 J/m² off (root mean square), but the 24 of a metal on a carbide, nitride or boride, mostly measured as liquid drops and then raised by 28% (the median by which the solid metals' calculated surface energies exceed their liquids' measured surface tensions), were 1.3 J/m² too high on average, and their differences hardly beat predicting none (1.15 against 1.26 J/m²). The work functions of 41 faces, nearly all of elements, were 0.31 eV off, and 0.11 eV too low on average. Works between other compounds, and the distance, are unchecked. About a fifth of the library was added after this comparison: most of its magnets, ordered alloys and semimetals, every crystal of over 24 atoms, and those with Pr, Nd or a noble gas.", "properties": {"work of separation": {"bar": "missed, with an error in a change of 1.18 J/m², against a bar of 0.45 and 1.44 for predicting no change", "least_change_taken_as_resolved": "1.45 J/m²"}, "contact potential": {"bar": "missed, with an error in a change of 0.41 eV, against a bar of 0.30 and 0.82 for predicting no change", "least_change_taken_as_resolved": "0.45 eV"}}}, "warnings": ["Nothing tests how far the two crystals would react in time, or whether this interface could be grown. Other faces, endings or oxygen contents can give very different values."], "caution": "Some of these results are doubtful; see the notes after them.", "substrate": {"formula": "Sn", "space_group": "I4_1/amd", "lattice_lengths_A": [5.836, 5.836, 3.185], "face": "(100)", "cells_in_the_ending": 1, "outer_planes_before_relaxing": "Sn₂, Sn₂ at 2.9 Å", "bare_work_function_eV": 4.1}, "film": {"formula": "ZrIr3", "space_group": "Pm-3m", "lattice_lengths_A": [3.943, 3.943, 3.943], "face": "(111)", "cells_in_the_ending": 1, "outer_planes_before_relaxing": "ZrIr₃, ZrIr₃ at 2.3 Å", "on_the_relaxed_bare_face": "each element's outermost atom lies at a depth of 0.0 Å for Zr and 0.1 Å for Ir", "note": "The lattice lengths are the unstrained crystal's, and the bare levels the strained film's.", "bare_work_function_eV": 4.74}, "fit": "2 cells of ZrIr₃(111) on 3 of Sn(100), with [10-1] along [010], in 55.8 Å² and 72 atoms; the film is strained by +4.7% and −1.1% in the plane and −0.6% along its normal", "values": {"work_of_separation_J_per_m2": 3.11, "shortest_distance_across_A": 2.63, "contact_potential_eV": 0.64}, "standard_errors": {}, "definitions": {"work_of_separation_J_per_m2": "The energy to part the interface into two relaxed slabs, with the film still strained.", "shortest_distance_across_A": "The shortest distance between an atom of the substrate and one of the film.", "contact_potential_eV": "The film's work function less the substrate's, on the bare faces that join."}, "search": ["the learned potential PET-MAD, with D3's dispersion, relaxed 32 placings, and has a work of separation of 3.23 J/m² for this one", "Sn ends, before relaxing and in one cell of its face, in Sn₂, Sn₂ at 2.9 Å", "ZrIr₃ ends, before relaxing and in one cell of its face, in ZrIr₃, ZrIr₃ at 2.3 Å"], "other_endings": [], "bonding": "shortest distance across 2.63 Å (Ir–Sn, the film's atom first); contacts within 1.17 times their covalent radii and 0.7 Å of both atoms' shortest: Ir–Sn 25.1 per nm² at 2.63–2.87 Å, Zr–Sn 7.2 per nm² at 2.99–3.06 Å", "structure": {"cell_A": [[0.0, 5.836, 0.0], [-9.556, 0.0, 0.0], [0.0, 0.0, 35.84]], "symbols": "Sn Sn Sn Sn Sn Sn Sn Sn Sn Sn Sn Sn Sn Sn Sn Sn Sn Sn Sn Sn Sn Sn Sn Sn Zr Ir Ir Ir Zr Ir Ir Ir Zr Ir Ir Ir Zr Ir Ir Ir Zr Ir Ir Ir Zr Ir Ir Ir Zr Ir Ir Ir Zr Ir Ir Ir Zr Ir Ir Ir Zr Ir Ir Ir Zr Ir Ir Ir Zr Ir Ir Ir", "substrate_atoms": 24, "positions_from_the_learned_potential_A": [[-3.62, 2.92, 6.82], [-6.81, 0.0, 6.86], [-5.42, 5.84, 9.58], [-4.95, 2.92, 9.56], [-3.88, 2.86, 12.49], [-6.63, 5.77, 12.45], [-6.61, 5.45, 15.44], [-6.8, 2.55, 15.42], [-0.44, 2.92, 6.82], [-3.62, 0.0, 6.86], [-2.24, 5.84, 9.58], [-1.76, 2.92, 9.56], [-0.74, 3.26, 12.59], [-3.33, 5.78, 12.45], [-3.65, 5.47, 15.44], [-3.83, 2.55, 15.46], [-6.81, 2.92, 6.82], [-0.44, 0.0, 6.86], [-8.61, 5.84, 9.58], [-8.13, 2.92, 9.56], [-7.09, 2.85, 12.45], [-0.16, 0.35, 12.75], [-9.54, 0.95, 15.69], [-0.89, 3.85, 15.59], [-1.42, 3.95, 29.01], [-8.59, 5.39, 29.02], [-1.41, 1.03, 29.01], [-8.59, 2.48, 29.02], [-9.34, 1.03, 26.84], [-2.16, 5.39, 26.83], [-9.33, 3.94, 26.83], [-2.16, 2.5, 26.83], [-2.93, 1.03, 24.56], [-0.54, 2.49, 24.56], [-2.93, 3.95, 24.56], [-0.54, 5.4, 24.56], [-1.32, 3.95, 22.34], [-8.47, 5.4, 22.31], [-1.31, 1.03, 22.29], [-8.48, 2.48, 22.31], [-9.22, 1.01, 20.04], [-2.07, 5.39, 20.06], [-9.24, 3.93, 20.09], [-2.06, 2.51, 20.06], [-2.81, 1.05, 17.93], [-0.46, 2.5, 17.84], [-2.82, 3.95, 17.65], [-0.48, 5.33, 17.83], [-6.19, 1.03, 29.01], [-3.81, 2.48, 29.02], [-6.18, 3.95, 29.01], [-3.81, 5.4, 29.02], [-4.56, 3.95, 26.84], [-6.94, 2.47, 26.83], [-4.56, 1.03, 26.83], [-6.94, 5.42, 26.83], [-7.71, 3.95, 24.56], [-5.32, 5.4, 24.56], [-7.71, 1.03, 24.56], [-5.32, 2.49, 24.56], [-6.09, 1.03, 22.33], [-3.7, 2.49, 22.29], [-6.08, 3.95, 22.29], [-3.71, 5.4, 22.29], [-4.46, 3.94, 19.99], [-6.85, 2.47, 20.04], [-4.47, 1.03, 20.04], [-6.84, 5.42, 20.04], [-7.64, 3.97, 17.93], [-5.21, 5.45, 17.77], [-7.6, 1.03, 17.66], [-5.25, 2.45, 17.77]], "relaxed_positions_A": [[-3.62, 2.92, 6.82], [-6.81, 0.0, 6.86], [-5.42, 5.84, 9.58], [-4.95, 2.92, 9.56], [-3.92, 2.88, 12.48], [-6.54, 5.81, 12.46], [-6.61, 5.45, 15.4], [-6.84, 2.56, 15.37], [-0.44, 2.92, 6.82], [-3.62, 0.0, 6.86], [-2.24, 5.84, 9.58], [-1.76, 2.92, 9.56], [-0.81, 3.22, 12.61], [-3.28, 5.8, 12.46], [-3.65, 5.49, 15.39], [-3.87, 2.55, 15.43], [-6.81, 2.92, 6.82], [-0.44, 0.0, 6.86], [-8.61, 5.84, 9.58], [-8.13, 2.92, 9.56], [-7.17, 2.88, 12.46], [-0.09, 0.31, 12.7], [-9.58, 0.94, 15.65], [-0.89, 3.85, 15.57], [-1.42, 3.96, 28.97], [-8.59, 5.41, 28.98], [-1.41, 1.04, 28.98], [-8.59, 2.5, 28.98], [-9.34, 1.04, 26.8], [-2.17, 5.4, 26.79], [-9.34, 3.96, 26.79], [-2.16, 2.51, 26.79], [-2.93, 1.04, 24.52], [-0.55, 2.5, 24.52], [-2.93, 3.96, 24.52], [-0.55, 5.42, 24.52], [-1.31, 3.96, 22.29], [-8.47, 5.42, 22.27], [-1.31, 1.04, 22.25], [-8.48, 2.49, 22.27], [-9.21, 1.02, 20.01], [-2.07, 5.41, 20.02], [-9.22, 3.95, 20.04], [-2.06, 2.51, 20.02], [-2.82, 1.07, 17.89], [-0.46, 2.52, 17.82], [-2.84, 3.97, 17.57], [-0.48, 5.35, 17.81], [-6.2, 1.04, 28.97], [-3.81, 2.49, 28.98], [-6.19, 3.96, 28.98], [-3.82, 5.42, 28.98], [-4.56, 3.96, 26.8], [-6.94, 2.49, 26.79], [-4.56, 1.04, 26.79], [-6.94, 5.43, 26.79], [-7.71, 3.96, 24.52], [-5.32, 5.42, 24.52], [-7.71, 1.04, 24.52], [-5.32, 2.5, 24.52], [-6.08, 1.04, 22.28], [-3.7, 2.51, 22.26], [-6.08, 3.96, 22.24], [-3.7, 5.41, 22.26], [-4.46, 3.95, 19.96], [-6.85, 2.49, 20.0], [-4.45, 1.04, 20.01], [-6.84, 5.42, 20.0], [-7.63, 3.98, 17.88], [-5.22, 5.47, 17.76], [-7.61, 1.04, 17.59], [-5.26, 2.47, 17.76]], "largest_force_eV_per_A": 0.015}, "notes_on_the_results": {"warnings": ["The joined cell has rearranged, moving an atom of Sn in Sn by 2.7 Å, and another search could end elsewhere."]}, "run_times": ["structure search with the learned potential PET-MAD and D3 (72 atoms): 159 s on 16 vCPUs (AMD EPYC).", "r²SCAN+rVV10 relaxation of a slab in our DFT code, 3 runs (24 to 72 atoms): 103 to 512 s each on 16 vCPUs (Intel Xeon).", "r²SCAN+rVV10 single point of a slab in our DFT code, 3 runs (24 to 72 atoms): 49 to 164 s each on 16 vCPUs (Intel Xeon)."]}